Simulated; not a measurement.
{"formula": "C3H4KN3O4", "space_group": "C2/m", "property": "relaxed structure and formation energy", "method": {"name": "r²SCAN+rVV10", "program": "dft", "known_error": "On molecular and organic crystals with hydrogen in our tests, none with a Hubbard U, it put 14 formation energies 0.1 eV per atom below their measured enthalpies, and made volumes 5% too small, on average. Its competing phases and elements may have used any of our builds. Put on one zero, their energies agreed within 0.13 meV per atom in nine of ten, but about one magnetic run in fifty ended in another state."}, "notes": ["The hull is built from a list of measured and predicted phases of these elements, in the same method. Most of those were relaxed by a learned potential and then loosely by DFT, which in a few left the potential's cell as it was.", "The formation energy leaves out zero-point energy, which matters with so much hydrogen, and in our tests those of compounds rich in N–H bonds lay 0.06 to 0.19 eV per atom below their measured enthalpies.", "The groups are judged by their atoms' distances, and leave out bonds to metals.", "A label such as K1 counts that element's sites, in the structure's order.", "The formation energy is relative to bcc K, graphite, O₂ molecules, N₂ molecules and H₂ molecules.", "Our list of phases has no other structure of this formula, so none was compared.", "The gap in r²SCAN+rVV10 is typically 20 to 30% too narrow, by our tests."], "structure": {"cell": {"a": 10.832, "b": 16.388, "c": 6.976, "beta": 102.85}, "sites": [["K", "4i", 0.0776, 0, 0.2456], ["K", "4i", 0.4199, 0, 0.2402], ["C", "4g", 0, 0.3193, 0], ["C", "4h", 0, 0.2993, 0.5], ["C", "8j", 0.1015, 0.1697, 0.5968], ["C", "8j", 0.1009, 0.1893, 0.101], ["O", "4g", 0, 0.3943, 0], ["O", "4h", 0, 0.3739, 0.5], ["O", "4i", 0.1923, 0, 0.942], ["O", "4i", 0.3056, 0, 0.5407], ["O", "8j", 0.1962, 0.1548, 0.202], ["O", "8j", 0.1995, 0.1351, 0.6915], ["N", "4g", 0, 0.1478, 0], ["N", "4h", 0, 0.1279, 0.5], ["N", "8j", 0.1004, 0.2742, 0.0961], ["N", "8j", 0.101, 0.254, 0.5959], ["H", "8j", 0.1799, 0.2863, 0.6711], ["H", "8j", 0.1774, 0.3062, 0.1744], ["H", "8j", 0.1978, 0.0476, 0.861], ["H", "8j", 0.2268, 0.4524, 0.4031]], "relaxed_in": "r²SCAN+rVV10", "before_relaxation": {"source": "a measured one from the Crystallography Open Database", "space_group": "C2/m", "cell": {"a": 11.037, "b": 16.419, "c": 7.15, "beta": 103.68}, "sites": [["K", "4i", 0.0763, 0, 0.2454], ["K", "4i", 0.42, 0, 0.2422], ["C", "4g", 0, 0.321, 0], ["C", "4h", 0, 0.2992, 0.5], ["C", "8j", 0.1003, 0.1695, 0.5964], ["C", "8j", 0.0995, 0.1911, 0.1005], ["O", "4g", 0, 0.3958, 0], ["O", "4h", 0, 0.3734, 0.5], ["O", "4i", 0.1941, 0, 0.9486], ["O", "4i", 0.3047, 0, 0.5351], ["O", "8j", 0.1937, 0.1567, 0.2011], ["O", "8j", 0.1977, 0.1351, 0.6904], ["N", "4g", 0, 0.1488, 0], ["N", "4h", 0, 0.1268, 0.5], ["N", "8j", 0.0989, 0.2758, 0.0961], ["N", "8j", 0.0995, 0.2536, 0.5967], ["H", "8j", 0.164, 0.283, 0.649], ["H", "8j", 0.164, 0.305, 0.156], ["H", "8j", 0.205, 0.0334, 0.884], ["H", "8j", 0.22, 0.47, 0.413]]}}, "values": {"formation_energy_eV_per_atom": -0.938, "energy_above_hull_meV_per_atom": 1, "cohesive_energy_eV_per_atom": 4.88, "band_gap_eV": 4.99, "gap_is_direct": false, "least_direct_gap_eV": 5.0, "density_g_per_cm3": 2.04, "volume_Å3_per_atom": 10.06, "magnetic_order": "none", "covalent_groups_of_non_metals_per_formula_unit": {"C3H2N3O3": 1, "H2O": 1}, "dimensions_of_bonding": 3, "is_polar": false, "nearest_neighbours_Å": {"O–H": 0.97, "N–H": 1.03, "C–O": 1.22, "C–N": 1.34, "K–O": 2.66}, "neighbours": {"K1": "5 O at 2.68 to 2.93 Å and 4 N (2 at 2.98 and 2 at 2.99 Å)", "K2": "9 O (7 at 2.66 to 3.03 and 2 at 3.48 Å)", "C1, C2, C3 and C4": "1 O at 1.22 to 1.26 Å and 2 N at 1.34 to 1.39 Å", "O1 and O2": "1 C at 1.22 to 1.23 Å and 2 K at 2.68 to 2.76 Å", "O3 and O4": "2 H at 0.97 Å (107° apart) and 3 K at 2.66 to 3.03 Å", "O5": "1 C at 1.25 Å and 2 K at 2.89 and 3.48 Å", "O6": "1 C at 1.26 Å", "N1 and N2": "2 C at 1.34 to 1.35 Å (119° apart) and 2 K at 2.98 to 2.99 Å", "N3 and N4": "1 H at 1.03 to 1.04 Å and 2 C at 1.36 to 1.39 Å (C–N–C 123 to 124°)", "H1 and H2": "1 N at 1.03 to 1.04 Å, facing 1 O at 1.73 to 1.74 Å (N–H···O 176°)", "H3 and H4": "1 O at 0.97 Å, facing 1 O at 1.83 to 1.86 Å (O–H···O 175 to 176°)"}, "shortest_distances_of_other_pairs_Å": {"K–C": 3.29, "K–K": 3.46}, "lowest_mixture_of_other_formulas": [{"formula": "KHCO3", "space_group": "P-1", "share_of_atoms": 0.4, "formation_energy_eV_per_atom": -1.664, "structure_is_from": "the Materials Project"}, {"formula": "NH4CH2O2N", "space_group": "Ibam", "share_of_atoms": 0.367, "formation_energy_eV_per_atom": -0.731, "structure_is_from": "the Materials Project"}, {"formula": "N2", "space_group": "P4_2/mnm", "share_of_atoms": 0.133, "formation_energy_eV_per_atom": -0.047, "structure_is_from": "the Materials Project"}, {"formula": "C", "share_of_atoms": 0.1}], "energy_above_that_mixture_meV_per_atom": 1}, "measured": ["Measured at 150 K: a = 11.037 Å, b = 16.419 Å, c = 7.150 Å and β = 103.68° (Nichol et al., Acta Crystallographica B, 2006; COD 2100596). The relaxed volume is 4.1% smaller. In the measured cell, the relaxed fractional coordinates put every atom but H within 0.05 Å of its measured place, and every H within 0.32 Å. A measured place of H is often rough, above all where it was found with X-rays, which hardly see H and put it too near the atom that it is bonded to.", "Measured: volume 10.49 Å³/atom (150 K, diffraction)."], "notes_on_the_results": {"notes": ["DFT reaches this structure both by itself and after a learned potential has taken the relaxation's first steps. No distortion of lower symmetry was looked for, except any that an order of spins or orbitals brings, so the crystal may be unstable against one.", "Through its 1 O and 2 N, each C shares corners with 2 C (C–N–C 119 to 124°). That count leaves out K.", "The relaxed crystal is itself among the listed phases, and the Materials Project or the COD lists a sample in its space group.", "No moments survive from a start with parallel spins.", "The band gap is indirect, from the zone-boundary point k = (0, 0, 0.5) to the zone-boundary point k = (0, 1, 0). The least direct gap lies at the zone-boundary point k = (0, 1, 0). Here k is in the reciprocal axes of the conventional cell."]}, "run_times": {"relaxation_and_ground_state": ["The learned potential PET-MAD, first guess at the structure, which DFT may not use (60 atoms): 26 s on 4 vCPUs (AMD EPYC).", "r²SCAN+rVV10 single point, 3 runs (60 atoms): from 15 s (16 k-points, spin-polarised) to 20 s (80 k-points) on 16 vCPUs (AMD EPYC), summing to 52 s.", "r²SCAN+rVV10 relaxation, 2 runs (60 atoms, 8 steps): 20 s (12 k-points) and 22 s (16 k-points) on 16 vCPUs (AMD EPYC).", "r²SCAN+rVV10 single point with band energies, 2 runs (60 atoms, 24 k-points): 18 s (bands at 24 k-points) and 28 s (bands at 51 k-points) on 16 vCPUs (AMD EPYC).", "Together these used 39 vCPU-minutes."]}}